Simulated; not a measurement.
{"material": "amorphous Y₀.₆Si₀.₄O₁.₇ on 4H-SiC", "family": "amorphous insulators on GaN and silicon carbide", "design": {"channel": "4H-SiC", "host": "Y", "guest": "Si", "share": 0.4, "nitrogen": 0}, "what": "one cell of amorphous Y₀.₆Si₀.₄O₁.₇", "formula": "Y24O68Si16", "method": "Quenched from the melt with the learned potential PET-MAD, which also gave the vibrations, and relaxed with its cell in r²SCAN (our DFT code). The gap with vibrations is from one snapshot, so its difference from the gap at rest is noisy. A gap is at Γ. It passes over one filled level for every 20 anions, and up to as many empty ones that are spread over fewer than ten atoms. The optical permittivity is from r²SCAN in VASP.", "check_against_measurements": {"summary": "Barriers for holes were compared with 18 photoemission values from three groups, mostly of simple oxides on GaN. A change of insulator within one group's values was 0.63 eV off, against 1.03 eV for predicting no change, but among the metal oxides alone it was hardly better than predicting no change. Barriers for electrons failed the same check (1.6 eV off, no better than no change), and oxynitrides, the interface's own dipole and the other properties are unchecked.", "properties": {"barrier for holes": {"bar": "missed, with an error in a change of 0.63 eV, where 0.5 was allowed and predicting no change gives 1.03", "least_change_taken_as_resolved": "0.65 eV"}}, "failed": {"barrier for electrons": "an error in a change of 1.63 eV, against a bar of 0.50 and 1.60 for predicting no change"}}, "known_limit": "Against 12 measured cases on GaN and SiC, ten of this method's conduction edges were within about 0.8 eV, as often high as low. MgO's was about 3 eV too low, and that of an oxide of Al and Ti 1.5 eV too high. So a change in the barrier for electrons between insulators was no better than predicting none.", "caveats": ["By our own rule, a cell is partly crystallised if its cations' strongest Bragg peak is over half a perfect crystal's. Glassy ones have 0.15 to 0.4 of it, and some lie between.", "The hybrid's gaps of these glasses can miss those of real films by about 2 eV either way. Silica's is 9.9 eV against a measured 8.9 (Afanas'ev and Stesmans, 2000), and MgO's barriers on GaN are 2.3 eV for holes and 0.1 for electrons, against a measured 1.2 and 2.8 (Supardan and colleagues, 2019)."], "quench_ps": 13.8, "partly_crystallised": false, "density_g_cm3": 4.088, "optical_permittivity_zz": 3.155, "gap_ev": {"r2scan": 4.958, "hse06": 6.014, "dielectric_dependent_pbe0": 7.389, "dielectric_dependent_pbe0_with_vibrations": 7.068}, "cations": {"Si": {"anions_around": 4.0, "median_bond_angstrom": 1.621}, "Y": {"anions_around": 6.583, "median_bond_angstrom": 2.297}}, "largest_force_left_ev_angstrom": 0.032, "structure_from_learned_potential": {"lattice_angstrom": [[11.471, 0.0, 0.0], [0.0, 11.471, 0.0], [0.0, 0.0, 11.471]], "sites_fractional": [["Y", 0.7149, 0.3385, 0.0781], ["Si", 0.0964, 0.043, 0.056], ["Y", 0.3557, 0.9769, 0.1844], ["O", 0.943, 0.2137, 0.8063], ["Si", 0.6072, 0.7122, 0.729], ["O", 0.7222, 0.4155, 0.4883], ["Si", 0.6269, 0.8338, 0.2394], ["Y", 0.2064, 0.3811, 0.7367], ["O", 0.3555, 0.0282, 0.829], ["O", 0.3396, 0.1455, 0.524], ["O", 0.1695, 0.9974, 0.9443], ["Y", 0.4965, 0.6948, 0.4788], ["O", 0.9573, 0.5712, 0.7521], ["O", 0.9197, 0.5862, 0.2362], ["O", 0.2047, 0.5587, 0.8416], ["O", 0.2883, 0.3256, 0.1182], ["Y", 0.8882, 0.4377, 0.3809], ["O", 0.6579, 0.3109, 0.9016], ["Si", 0.6262, 0.4204, 0.3791], ["Y", 0.512, 0.56, 0.092], ["Si", 0.9644, 0.7541, 0.4929], ["Si", 0.8787, 0.1126, 0.3831], ["O", 0.7204, 0.9815, 0.6966], ["O", 0.2674, 0.3959, 0.3992], ["Y", 0.797, 0.6779, 0.1205], ["O", 0.3692, 0.8963, 0.0184], ["O", 0.3682, 0.2719, 0.8159], ["Si", 0.421, 0.1524, 0.8679], ["Y", 0.5259, 0.9551, 0.7133], ["O", 0.537, 0.0311, 0.4822], ["O", 0.8938, 0.2511, 0.4042], ["O", 0.94, 0.6067, 0.5044], ["O", 0.711, 0.1645, 0.1488], ["O", 0.3579, 0.45, 0.6537], ["O", 0.2613, 0.812, 0.8326], ["Y", 0.7399, 0.1473, 0.8175], ["O", 0.9147, 0.0505, 0.5057], ["Y", 0.9554, 0.2095, 0.6092], ["O", 0.0155, 0.9378, 0.1045], ["Y", 0.084, 0.9419, 0.3033], ["Y", 0.8338, 0.0204, 0.1091], ["O", 0.5134, 0.7869, 0.8078], ["O", 0.5397, 0.5926, 0.6977], ["O", 0.4234, 0.1646, 0.01], ["O", 0.7154, 0.4418, 0.2713], ["Y", 0.5253, 0.4051, 0.7923], ["Y", 0.3653, 0.6456, 0.7752], ["O", 0.4285, 0.5198, 0.9252], ["O", 0.8925, 0.3562, 0.9813], ["O", 0.8774, 0.8093, 0.5897], ["O", 0.324, 0.6148, 0.1291], ["Y", 0.592, 0.1255, 0.2977], ["O", 0.5145, 0.3592, 0.119], ["O", 0.3295, 0.6947, 0.5936], ["O", 0.106, 0.7549, 0.513], ["O", 0.944, 0.8204, 0.371], ["O", 0.0123, 0.1559, 0.0219], ["O", 0.1495, 0.6161, 0.2831], ["O", 0.1521, 0.254, 0.6043], ["O", 0.6329, 0.8038, 0.3782], ["O", 0.7491, 0.0575, 0.3676], ["Si", 0.7022, 0.3522, 0.617], ["O", 0.6974, 0.5367, 0.0296], ["O", 0.0345, 0.8254, 0.7745], ["Si", 0.3975, 0.012, 0.4877], ["Y", 0.1891, 0.8559, 0.6514], ["Y", 0.2423, 0.474, 0.006], ["O", 0.7686, 0.2304, 0.6381], ["O", 0.3519, 0.6824, 0.3492], ["O", 0.7555, 0.86, 0.1809], ["O", 0.182, 0.0778, 0.165], ["O", 0.5594, 0.2972, 0.377], ["O", 0.0509, 0.4112, 0.2532], ["Si", 0.9837, 0.5263, 0.6214], ["Y", 0.8494, 0.8557, 0.7917], ["Y", 0.0672, 0.6868, 0.8904], ["Y", 0.7419, 0.9223, 0.5097], ["O", 0.1168, 0.3363, 0.9101], ["O", 0.4088, 0.1712, 0.2295], ["O", 0.529, 0.5152, 0.4162], ["O", 0.8896, 0.6938, 0.9585], ["O", 0.0863, 0.5664, 0.0688], ["O", 0.5645, 0.3211, 0.6237], ["O", 0.7229, 0.446, 0.7188], ["O", 0.5469, 0.12, 0.8127], ["O", 0.3732, 0.9297, 0.5998], ["Si", 0.1938, 0.1376, 0.5349], ["Si", 0.2898, 0.9276, 0.9114], ["Si", 0.2681, 0.691, 0.2355], ["Y", 0.4126, 0.3392, 0.5066], ["O", 0.5954, 0.7123, 0.1711], ["O", 0.9487, 0.0734, 0.2682], ["O", 0.2241, 0.8225, 0.2124], ["O", 0.9335, 0.4022, 0.5788], ["O", 0.123, 0.5127, 0.6142], ["O", 0.1422, 0.1358, 0.4037], ["Si", 0.0506, 0.5455, 0.2031], ["Si", 0.4135, 0.2593, 0.1179], ["O", 0.8101, 0.0003, 0.9214], ["O", 0.7304, 0.698, 0.7915], ["Si", 0.993, 0.2687, 0.9288], ["Y", 0.2273, 0.5826, 0.4756], ["Y", 0.1864, 0.2734, 0.2782], ["Y", 0.8073, 0.5258, 0.8655], ["O", 0.3267, 0.9673, 0.3766], ["O", 0.544, 0.9467, 0.2198], ["O", 0.1443, 0.0296, 0.6061], ["O", 0.6106, 0.7907, 0.6083]]}, "structure_after_r2scan": {"lattice_angstrom": [[11.9, 0.183, 0.291], [0.183, 10.922, -0.097], [0.291, -0.097, 11.483]], "sites_fractional": [["Y", 0.7102, 0.3397, 0.0837], ["Si", 0.0993, 0.0453, 0.057], ["Y", 0.355, 0.9834, 0.1942], ["O", 0.9348, 0.2135, 0.8042], ["Si", 0.6016, 0.7025, 0.7206], ["O", 0.726, 0.4185, 0.4819], ["Si", 0.6239, 0.8431, 0.2302], ["Y", 0.2057, 0.3722, 0.7317], ["O", 0.369, 0.0275, 0.8459], ["O", 0.3392, 0.1443, 0.52], ["O", 0.176, 0.0058, 0.9415], ["Y", 0.4721, 0.7341, 0.4607], ["O", 0.9479, 0.563, 0.7542], ["O", 0.9261, 0.5877, 0.2312], ["O", 0.2068, 0.5523, 0.8358], ["O", 0.2931, 0.3326, 0.1308], ["Y", 0.8925, 0.4471, 0.3815], ["O", 0.6677, 0.3164, 0.9068], ["Si", 0.6347, 0.4421, 0.3769], ["Y", 0.5032, 0.5726, 0.079], ["Si", 0.9633, 0.7622, 0.4945], ["Si", 0.8774, 0.1147, 0.3826], ["O", 0.7117, 0.9744, 0.7045], ["O", 0.2743, 0.4014, 0.4043], ["Y", 0.7877, 0.6601, 0.1278], ["O", 0.3568, 0.8887, 0.0301], ["O", 0.35, 0.2831, 0.859], ["Si", 0.4182, 0.1589, 0.8903], ["Y", 0.5251, 0.9626, 0.7178], ["O", 0.5442, 0.0412, 0.5136], ["O", 0.9071, 0.2552, 0.4024], ["O", 0.9568, 0.608, 0.5053], ["O", 0.7165, 0.1595, 0.1562], ["O", 0.3649, 0.4299, 0.6639], ["O", 0.2671, 0.8121, 0.8303], ["Y", 0.7408, 0.1478, 0.8131], ["O", 0.9324, 0.041, 0.4894], ["Y", 0.9618, 0.2012, 0.6066], ["O", 0.0267, 0.9303, 0.1025], ["Y", 0.0663, 0.9352, 0.3072], ["Y", 0.8439, 0.0148, 0.0987], ["O", 0.5091, 0.7848, 0.8027], ["O", 0.5379, 0.5765, 0.701], ["O", 0.4311, 0.1579, 0.032], ["O", 0.7243, 0.4712, 0.2696], ["Y", 0.5244, 0.3877, 0.7871], ["Y", 0.3651, 0.6375, 0.7658], ["O", 0.4278, 0.5188, 0.9182], ["O", 0.8863, 0.3601, 0.9853], ["O", 0.8744, 0.8118, 0.5963], ["O", 0.3169, 0.6201, 0.1169], ["Y", 0.5985, 0.1225, 0.3022], ["O", 0.513, 0.3673, 0.1244], ["O", 0.316, 0.6903, 0.5853], ["O", 0.0988, 0.7813, 0.5023], ["O", 0.9273, 0.8143, 0.3719], ["O", 0.0049, 0.1516, 0.0186], ["O", 0.144, 0.6267, 0.276], ["O", 0.1465, 0.2608, 0.5823], ["O", 0.6278, 0.8293, 0.3708], ["O", 0.7472, 0.0762, 0.3905], ["Si", 0.7026, 0.3411, 0.6041], ["O", 0.6857, 0.5381, 0.0268], ["O", 0.0324, 0.8121, 0.7774], ["Si", 0.4134, 0.0105, 0.5008], ["Y", 0.1835, 0.8512, 0.6606], ["Y", 0.2534, 0.4615, 0.9937], ["O", 0.7754, 0.216, 0.6235], ["O", 0.343, 0.6725, 0.339], ["O", 0.7518, 0.858, 0.1714], ["O", 0.1785, 0.0901, 0.1612], ["O", 0.5734, 0.3134, 0.3611], ["O", 0.0606, 0.4117, 0.262], ["Si", 0.988, 0.5227, 0.6228], ["Y", 0.8444, 0.8394, 0.7943], ["Y", 0.0518, 0.6637, 0.8916], ["Y", 0.7357, 0.9187, 0.5136], ["O", 0.1052, 0.3321, 0.8999], ["O", 0.4075, 0.1831, 0.2524], ["O", 0.5352, 0.5367, 0.4237], ["O", 0.8754, 0.6854, 0.9584], ["O", 0.0937, 0.5569, 0.065], ["O", 0.5702, 0.3102, 0.6082], ["O", 0.7171, 0.4302, 0.7136], ["O", 0.5379, 0.1497, 0.8147], ["O", 0.3772, 0.9254, 0.6094], ["Si", 0.1987, 0.1316, 0.5296], ["Si", 0.2926, 0.9241, 0.9181], ["Si", 0.2634, 0.6943, 0.2303], ["Y", 0.4252, 0.3521, 0.4957], ["O", 0.5877, 0.7131, 0.1762], ["O", 0.9362, 0.0688, 0.2605], ["O", 0.2258, 0.8374, 0.2287], ["O", 0.936, 0.3993, 0.5768], ["O", 0.1232, 0.515, 0.6184], ["O", 0.1643, 0.1049, 0.3966], ["Si", 0.0551, 0.5457, 0.2001], ["Si", 0.4165, 0.2664, 0.1354], ["O", 0.8115, 0.0001, 0.9154], ["O", 0.7201, 0.6889, 0.7813], ["Si", 0.9855, 0.2678, 0.9256], ["Y", 0.2138, 0.5883, 0.4657], ["Y", 0.194, 0.2724, 0.2876], ["Y", 0.7916, 0.5114, 0.8606], ["O", 0.3894, 0.9368, 0.3837], ["O", 0.5448, 0.9596, 0.1987], ["O", 0.1464, 0.0355, 0.6179], ["O", 0.6045, 0.7816, 0.5988]]}, "run_times": ["r²SCAN and HSE06 on the channel's crystal in our DFT code (8 atoms): 8 s on 16 vCPUs (Intel Xeon).", "melt, quench and vibrations of the glass with PET-MAD, 6 runs (108 atoms): 786 to 2,354 s each on 4 vCPUs (AMD EPYC, Intel Xeon).", "r²SCAN relaxation of the glass in our DFT code, 6 runs (108 atoms): 112 to 362 s each on 16 vCPUs (AMD EPYC, Intel Xeon).", "levels of the glass in our DFT code, once with HSE06 and twice with dielectric-dependent PBE0, 6 runs (108 atoms): 221 to 355 s each on 16 vCPUs (AMD EPYC, Intel Xeon).", "melt and quench of the insulator on the channel with PET-MAD, 10 runs (280 atoms): 1,145 to 2,139 s each on 16 vCPUs (AMD EPYC, Intel Xeon).", "r²SCAN relaxation of the stack in our DFT code, 10 runs (376 atoms): 181 to 586 s each on 16 vCPUs (AMD EPYC, Intel Xeon)."]}